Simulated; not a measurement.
{"formula": "MnVO4", "space_group": "Cm", "property": "effective masses", "method": {"name": "r²SCAN+U without spin–orbit coupling or phonons, as the bare bands' conductivity masses, averaged over each edge's carriers at 300 K", "program": "The DFT code and BoltzTraP2 26.3.1"}, "notes": ["A carrier's mass is the harmonic mean over directions.", "The distance to the next band is the least at one k-point, among the states within 0.1 eV of the edge.", "The moments are held in their order, which a real crystal may have lost at 300 K. Another order, even of nearly the same energy, can halve or double a heavy mass.", "Values are capped at 50 mₑ. A heavier mass is only rough, and the interpolation's noise can make it far too light.", "The magnetic cell is 4 times as large as the crystal's primitive cell. That folds the bands, so the next band can be the same one, brought from another wavevector.", "These masses can depend strongly on the U, and with the same U two codes differed by a quarter in one of our tests. Real carriers in such a crystal may hop as small polarons, which are left out.", "The remaining notes are on the crystal's structure and ground state.", "In our tests on oxides, the gap in r²SCAN with a U missed measured ones by 0.5 eV on average, and was about as often too wide as too narrow.", "r²SCAN+U can choose the wrong magnetic order, or give one to a crystal that really has none."], "caution": "Some of these results are doubtful; see the notes after them.", "structure": {"cell": {"a": 8.968, "b": 6.396, "c": 5.721, "beta": 129.38}, "sites": [["Mn", "2a", 0, 0, 0], ["Mn", "2a", 0.4797, 0, 0.2317], ["V", "2a", 0.038, 0, 0.5323], ["V", "2a", 0.5152, 0, 0.7436], ["O", "2a", 0.2814, 0, 0.7735], ["O", "2a", 0.3154, 0, 0.3284], ["O", "2a", 0.6439, 0, 0.1349], ["O", "2a", 0.6813, 0, 0.6964], ["O", "4b", 0.4879, 0.3124, 0.2509], ["O", "4b", 0.4896, 0.3072, 0.7273]], "relaxed_in": "r²SCAN+U (U = 1.7 eV on Mn and 1 eV on V)", "starting_structure": "a calculated one from the Alexandria database"}, "values": {"electron_mass_mₑ": 7.6, "electron_masses_by_direction_mₑ": {"along b": 4.4, "along c": 5.9, "normal to the bc plane": "over 50"}, "electron_density_of_states_mass_mₑ": 8.2, "effective_density_of_conduction_states_at_300_K_per_cm3": 5.9e+20, "distance_to_the_next_conduction_band_of_its_spin_eV": 0.01, "hole_mass_mₑ": 4.7, "hole_masses_by_direction_mₑ": {"along b": 1.9, "along c": 11, "normal to the bc plane": "over 50"}, "hole_density_of_states_mass_mₑ": 8.5, "effective_density_of_valence_states_at_300_K_per_cm3": 6.2e+20, "distance_to_the_next_valence_band_of_its_spin_eV": 0.0}, "ground_state": {"method": "r²SCAN+U", "program": "dft", "energy_above_hull_meV_per_atom": 39, "magnetic_order": "antiferromagnetic", "kind_of_order_is_decided_in_this_method": false}, "notes_on_the_results": {"notes": ["Electrons: 4.44 mₑ along b, 5.93 along c and 1600 normal to the bc plane, with a harmonic mean of 7.60. Their density-of-states mass, with all bands and valleys, is 8.22 mₑ. At the edge's own wavevector, the next band of its spin lies 0.05 eV higher. Among the states within 0.1 eV of the edge, that vertical distance falls to about 0.01 eV.", "Holes: 1.85 mₑ along b, 11.2 along c and 250 normal to the bc plane, with a harmonic mean of 4.74. Their density-of-states mass, with all bands and valleys, is 8.47 mₑ. At the edge's own wavevector, the next band of its spin lies 0.02 eV lower. Among the states within 0.1 eV of the edge, that vertical distance falls to zero.", "The gap of these bands, 0.96 eV, is well under HSE06's, 1.98, but HSE06 can overstate the gaps of such compounds, so either may be the nearer.", "The remaining notes are on the crystal's structure and ground state.", "The crystal's relaxation began in space group Cc with 12 atoms in the primitive cell, and didn't keep that symmetry.", "Another structure of this formula, one from the Materials Project in space group Imma, lies 34 meV per atom below the crystal.", "Against the structure on which the magnetic orders were first compared, the lowest one's relaxation strains the crystal by up to 4.2% and shifts atoms by up to 0.23 Å."], "on_the_method": {"known_error": "We have no test on magnets or on bands as narrow as its electrons' and holes', whose masses depend strongly on the functional and the U, and whose real carriers often hop as small polarons."}}, "run_times": {"this_property": ["r²SCAN+U single point with band energies, 10 runs (48 atoms, 96 k-points, spin-polarised): from 64 s (bands at 62 k-points) to 7.6 min (bands at 160 k-points) on 16 vCPUs, summing to 43 min.", "BoltzTraP2, band interpolation and Boltzmann transport (48 atoms, 18 bands, 601 irreducible k-points): 7 s on 4 vCPUs (AMD EPYC).", "Together these used 11 vCPU-hours."]}}